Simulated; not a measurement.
{"formula": "SrCa2Se3", "space_group": "P-3m1", "property": "electronic permittivity and Born charges", "method": {"name": "HSE06 perturbation theory, with the ions held, on the structure from r²SCAN+rVV10", "program": "dft", "known_error": "In our tests of HSE06 on 19 crystals without moments, the electronic permittivity was typically 2% from the measured one, and at worst 35% too low."}, "notes": ["The indices and the reflectance, at normal incidence, hold well below the gap and above the vibrations, and the polarisability is by Clausius and Mossotti's relation. A single permittivity is a mean over directions, and the single index and the reflectance follow from the mean electronic permittivity. The principal indices are listed lowest first, and the birefringence is their spread.", "Tensors have x along a and y in the plane of a and b, and a Born tensor is that of the atom at its site's listed position, with a row for each direction of the field. An element's sites are numbered in the structure's order.", "The structure's stability wasn't tested in HSE06.", "The remaining notes are on the crystal's structure and ground state.", "The gap in r²SCAN+rVV10 is typically 20 to 30% too narrow, by our tests."], "caution": "Some of these results are doubtful; see the notes after them.", "structure": {"cell": {"a": 4.255, "c": 10.437}, "sites": [["Sr", "1a", 0, 0, 0], ["Ca", "2d", "1/3", "2/3", 0.3388], ["Se", "1b", 0, 0, 0.5], ["Se", "2d", "1/3", "2/3", 0.8217]], "relaxed_in": "r²SCAN+rVV10", "starting_structure": "a calculated one from the Open Quantum Materials Database"}, "values": {"electronic_permittivity": 4.9, "refractive_index": 2.21, "principal_refractive_indices": [2.213, 2.213, 2.215], "birefringence": 0.002, "reflectance_below_the_gap": 0.143, "electronic_polarisability_Å3_per_formula_unit": 22.1, "electronic_permittivity_tensor": [[4.9, 0, 0], [0, 4.9, 0], [0, 0, 4.91]], "born_charges_e": [{"site": "Sr", "mean": 2.36, "tensor": [[2.3, 0, 0], [0, 2.3, 0], [0, 0, 2.49]]}, {"site": "Ca", "mean": 2.31, "tensor": [[2.34, 0, 0], [0, 2.34, 0], [0, 0, 2.25]]}, {"site": "Se1", "mean": -2.32, "tensor": [[-2.35, 0, 0], [0, -2.35, 0], [0, 0, -2.26]]}, {"site": "Se2", "mean": -2.33, "tensor": [[-2.32, 0, 0], [0, -2.32, 0], [0, 0, -2.36]]}]}, "ground_state": {"method": "r²SCAN+rVV10", "program": "dft", "energy_above_hull_meV_per_atom": 9, "magnetic_order": "none"}, "notes_on_the_results": {"notes": ["Those differ slightly, which adds to the error of any difference between the runs, and can by itself fail a check.", "The field's first k-mesh was too coarse, so HSE06's response is from a finer one."]}, "run_times": {"this_property": ["HSE06 single point (6 atoms, 36 k-points): 13 s on 16 vCPUs (Intel Xeon).", "HSE06 DFPT permittivity and Born charges with their ground state (6 atoms, 36 k-points): 3.8 min on 16 vCPUs (Intel Xeon).", "HSE06 DFPT permittivity and Born charges with their ground state (6 atoms, 72 k-points, further k-points of its own for the field's response): 1.8 min on 16 vCPUs (Intel Xeon).", "Together these used 94 vCPU-minutes."]}}